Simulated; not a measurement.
{"formula": "WMo2Te4Se2", "space_group": "P3m1", "property": "piezoelectric response", "method": {"name": "r²SCAN+rVV10, from the Berry phases and stresses of strained cells, the Born charges and the vibrations at Γ, at 0 K, with the response to a field in r²SCAN", "program": "dft", "known_error": "In our tests of r²SCAN on three crystals like wurtzite, d₃₃ was 2 to 20% from the measured one, and a soft crystal's coefficients, or those whose electrons' and atoms' parts largely cancel, can be much further off."}, "notes": ["The coefficients are the independent ones of one domain, in Voigt's notation, with x along a and y in the plane of a and b. e is for a held strain, and d for a free crystal. Both change sign in the inverted crystal.", "The values leave out spin–orbit coupling.", "The remaining notes are on the crystal's structure and ground state.", "Without spin–orbit coupling, a narrow gap in r²SCAN+rVV10 of a compound of Sb, Te, Hg or Tl can be too wide as well as too narrow."], "caution": "Some of these results are doubtful; see the notes after them.", "structure": {"cell": {"a": 3.451, "c": 21.477}, "sites": [["W", "1a", 0, 0, 0], ["Mo", "1a", 0, 0, 0.348], ["Mo", "1b", "1/3", "2/3", 0.6826], ["Te", "1a", 0, 0, 0.5974], ["Te", "1a", 0, 0, 0.7677], ["Te", "1b", "1/3", "2/3", 0.2629], ["Te", "1b", "1/3", "2/3", 0.4332], ["Se", "1b", "1/3", "2/3", 0.0752], ["Se", "1b", "1/3", "2/3", 0.9248]], "relaxed_in": "r²SCAN+rVV10", "starting_structure": "a calculated one from the Alexandria database"}, "values": {"largest_longitudinal_e_C_per_m2": null, "largest_longitudinal_d_pC_per_N": null, "largest_shear_d_pC_per_N": null, "size_of_hydrostatic_d_pC_per_N": null, "largest_longitudinal_g_mV_m_per_N": null, "largest_thickness_coupling_k2_percent": null, "largest_shear_thickness_coupling_k2_percent": null, "largest_clamped_film_e31f_C_per_m2": null, "largest_harvesting_figure_GPa": null, "e_C_per_m2": null, "d_pC_per_N": null}, "ground_state": {"method": "r²SCAN+rVV10", "program": "dft", "energy_above_hull_meV_per_atom": 42, "magnetic_order": "none"}, "notes_on_the_results": {"notes": ["Those differ slightly, which adds to the error of any difference between the runs, and can by itself fail a check.", "No reliable coefficients were found. With the atoms free, the lowest eigenvalue of the elastic constants, which counts a shear's constant twice, is −159.8 GPa, and still −12.5 GPa with the vibrations and strains stiffened by their likely error, so in this method the structure is mechanically unstable. The lowest eigenvalue belongs to the strain ε₄, with x along a and y in the plane of a and b. What the strained cells gave in r²SCAN+rVV10 follows. Those numbers are for a cell that is held in this shape, and don't count as results. Elastic constants, with the atoms free and no field: C₁₁ = 147, C₁₂ = 32.8, C₁₃ = 8.8, C₃₃ = 39.7, C₄₄ = −79.9 and C₁₄ = 0.6 GPa. Piezoelectric stress coefficients, with x along a and y in the plane of a and b: e₁₅ = −0.03, e₂₂ = −0.12, e₃₁ = 0.00 and e₃₃ = −0.01 C/m².", "The lowest vibration at Γ, at 6 cm⁻¹, is too near zero to tell whether the crystal would distort."]}, "run_times": {"this_property": ["r²SCAN+rVV10 finite-difference Γ-point phonons with their ground state (9 atoms, 225 k-points): 64 s on 16 vCPUs (AMD EPYC).", "r²SCAN DFPT permittivity and Born charges with their ground state (9 atoms, 225 k-points, further k-points of its own for the field's response): 65 s on 16 vCPUs (Intel Xeon).", "r²SCAN+rVV10 single point with Berry-phase polarisation, 4 runs (9 atoms, 507 k-points): 7 to 26 s each on 16 vCPUs, summing to 61 s.", "r²SCAN+rVV10 single point with Berry-phase polarisation (9 atoms, 507 k-points): 2.7 min on 16 vCPUs (Intel Xeon).", "Together these used 94 vCPU-minutes."]}}